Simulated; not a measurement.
{"formula": "Mn4B2S6O25", "space_group": "P-3", "property": "Bader charges", "method": {"name": "r²SCAN+U (U = 1.7 eV on Mn), with Bader's analysis of the density", "program": "our DFT code", "known_error": "In our tests on over 100 crystals, our DFT code's and VASP's mean charges of an element differed by 0.01 e in the median, and by about 0.3 e at most, in perchlorates, where our DFT code's match a calculation with all the electrons."}, "notes": ["Sites are numbered by element in the order of the structure's list, and are given only where an element's atoms differ by 0.05 e or more.", "A Bader charge is not an oxidation state: in a salt it's usually smaller, and in an alloy it also counts how the atoms share the space.", "Our own script averages the atoms' charges, and gives any maximum of the density on a bond between two like atoms of a non-metal or metalloid to those atoms.", "The remaining notes are on the crystal's structure and ground state.", "In our tests on oxides of divalent Mn or Ni, the gap in r²SCAN with a U was mostly too narrow, by up to 1.8 eV.", "r²SCAN+U can choose the wrong magnetic order, or give one to a crystal that really has none."], "structure": {"cell": {"a": 8.132, "c": 7.786}, "sites": [["Mn", "2d", "1/3", "2/3", 0.0441], ["Mn", "2d", "1/3", "2/3", 0.4571], ["B", "2c", 0, 0, 0.1738], ["S", "6g", 0.0387, 0.345, 0.7509], ["O", "1a", 0, 0, 0], ["O", "6g", 0.0605, 0.87, 0.2535], ["O", "6g", 0.1178, 0.6109, 0.2506], ["O", "6g", 0.1502, 0.4146, 0.9082], ["O", "6g", 0.1535, 0.418, 0.5963]], "relaxed_in": "r²SCAN+U (U = 1.7 eV on Mn)", "starting_structure": "a calculated one from the Open Quantum Materials Database"}, "values": {"mean_charges_e": {"Mn": 1.65, "B": 2.47, "S": 4.12, "O": -1.45}, "charges_of_unlike_sites_e": {"O1": -1.65, "O2": -1.47, "O3": -1.44, "O4": -1.43, "O5": -1.43}, "mean_basin_volumes_Å3": {"Mn": 10.3, "B": 1.1, "S": 3.4, "O": 15.2}}, "ground_state": {"method": "r²SCAN+U", "program": "our DFT code", "energy_above_hull_meV_per_atom": 0, "magnetic_order": "ferrimagnetic"}, "notes_on_the_results": {"notes": ["The remaining notes are on the crystal's structure and ground state.", "Its opposed Mn moments are equal, as in an antiferromagnet, and it counts as ferrimagnetic only because no symmetry relates their sites."]}, "run_times": {"this_property": ["Our DFT code, r²SCAN+U single point with Bader charges (37 atoms, 96 k-points, spin-polarised): 43 s on 16 vCPUs (AMD EPYC)."]}}